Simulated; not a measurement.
{"formula": "ZrSnO4", "space_group": "I4_1/a", "property": "Seebeck coefficient against doping and temperature", "of": {"carriers": "electrons"}, "method": {"name": "Boltzmann equation at a constant relaxation time, on HSE06's bands with spin–orbit coupling, as our own script fitted them to its levels and r²SCAN's", "program": "The DFT code and BoltzTraP2 26.3.1", "known_error": "In our only tests with gaps over 1 eV in r²SCAN, on three oxides and TiCoSb, whose gaps reach 2.2 eV, it fell short of all 14 measured coefficients, typically by a third."}, "notes": ["BoltzTraP2 interpolated the bands from 187 k-points that symmetry leaves distinct, and misses further points near the edges by about 2 meV.", "Each mass is that of one parabolic band with as many electrons and the same conductivity or Seebeck coefficient.", "The values without an axis are for grains of all orientations side by side.", "While one sign of carrier conducts, the coefficient depends on how the relaxation time changes with energy, and not on its length. The second set of values has scattering in proportion to the density of states, which in doped crystals missed measurements by more, nearly always falling short, and sometimes had the wrong sign.", "Doping only moves the Fermi level in the static crystal's bands, which is crude at 10²¹ per cm³. Phonon drag and polarons are left out, and whether the crystal can be so doped or so heated isn't calculated.", "The remaining notes are on the crystal's structure and ground state.", "The gap in r²SCAN is typically 20 to 30% too narrow, by our tests."], "caution": "Some of these results are doubtful; see the notes after them.", "values": {"net_doping_per_cm3": [1e+18, 1e+19, 1e+20, 1e+21], "seebeck_coefficient_microvolt_per_K": {"300 K": [-404, -213, -70, -37], "600 K": [-496, -301, -128, -68], "900 K": [-557, -361, -180, -94]}, "seebeck_coefficient_with_scattering_by_density_of_states_microvolt_per_K": {"300 K": [-351, -167, -40, 49], "600 K": [-441, -247, -79, 40], "900 K": [-492, -296, -114, 23]}, "seebeck_coefficient_by_axis_microvolt_per_K": {"a": {"300 K": [-405, -214, -71, -42], "600 K": [-498, -303, -130, -75], "900 K": [-561, -365, -185, -102]}, "c": {"300 K": [-401, -211, -66, -19], "600 K": [-490, -295, -120, -36], "900 K": [-544, -348, -164, -58]}}, "conductivity_over_relaxation_time_1e18_per_ohm_m_s": {"300 K": [0.055, 0.54, 5.0, 30], "600 K": [0.051, 0.51, 4.7, 29], "900 K": [0.047, 0.46, 4.3, 27]}, "conductivity_over_relaxation_time_by_axis_1e18_per_ohm_m_s": {"a": {"300 K": [0.06, 0.6, 5.6, 37], "600 K": [0.057, 0.57, 5.3, 36], "900 K": [0.053, 0.52, 4.9, 34]}, "c": {"300 K": [0.044, 0.44, 3.8, 17], "600 K": [0.04, 0.4, 3.6, 16], "900 K": [0.035, 0.35, 3.1, 15]}}, "fermi_level_above_the_conduction_band_bottom_eV": {"300 K": [-0.06, 0.01, 0.15, 0.5], "600 K": [-0.17, -0.04, 0.13, 0.47], "900 K": [-0.31, -0.12, 0.09, 0.43]}, "conductivity_mass_in_electron_masses": {"300 K": [0.51, 0.52, 0.57, 0.94], "600 K": [0.55, 0.55, 0.59, 0.97], "900 K": [0.6, 0.61, 0.65, 1.0]}, "seebeck_mass_in_electron_masses": {"300 K": [0.5, 0.5, 0.51, 1.3], "600 K": [0.51, 0.51, 0.53, 1.2], "900 K": [0.55, 0.55, 0.58, 1.1]}, "highest_power_factor_over_relaxation_time_1e10_W_per_m_K2_s": {"300 K": 4.2, "600 K": 13, "900 K": 24}, "doping_at_that_power_factor_per_cm3": {"300 K": 1e+21, "600 K": 1e+21, "900 K": 1e+21}, "seebeck_coefficient_at_that_power_factor_microvolt_per_K": {"300 K": -37, "600 K": -68, "900 K": -94}, "with_a_coefficient_of_at_least_100_microvolt_per_K": {"highest_power_factor_over_relaxation_time_1e10_W_per_m_K2_s": {"300 K": 2.9, "600 K": 7.8, "900 K": 20}, "doping_at_that_power_factor_per_cm3": {"300 K": 3e+19, "600 K": 9e+19, "900 K": 6e+20}, "seebeck_coefficient_at_that_power_factor_microvolt_per_K": {"300 K": -136, "600 K": -135, "900 K": -100}}, "gap_of_these_bands_eV": 4.99}, "structure": {"origin_choice": 2, "cell": {"a": 5.088, "c": 10.625}, "sites": [["Zr", "4a", 0, 0.25, 0.125], ["Sn", "4b", 0, 0.25, 0.625], ["O", "16f", 0.2078, 0.0178, 0.2833]], "relaxed_in": "r²SCAN", "starting_structure": "a calculated one from the Open Quantum Materials Database"}, "ground_state": {"method": "r²SCAN", "program": "dft", "energy_above_hull_meV_per_atom": 82, "magnetic_order": "none"}, "notes_on_the_results": {"notes": ["The bands are r²SCAN's, corrected by a fit to HSE06's own levels at 40 k-points. Near the edges the fit misses a point that is left out of it by about 4 meV, on average.", "The bands have a gap of 4.99 eV, against a gap of 3.96 eV in r²SCAN with spin–orbit coupling.", "Within 0.3 eV of their bottom, the conduction bands have minima at Γ (one valley).", "The highest power factor is sought among the dopings of 10¹⁷ to 10²¹ per cm³ that give the coefficient the carriers' own sign, and leave the Fermi level within 0.5 eV of the gap. At 300, 600 and 900 K it is still rising at one of those limits. At 300, 600 and 900 K its coefficient is under 100 μV/K in size, so the carriers' own conduction of heat would leave a poor thermoelectric.", "The remaining notes are on the crystal's structure and ground state.", "Another structure of this formula, one from Alexandria in space group Cmmm, lies 41 meV per atom below the crystal."]}, "run_times": {"this_property": ["r²SCAN+SOC single point with band energies, 5 runs (12 atoms, 75 k-points): from 11 s (bands at 23 k-points) to 29 s (bands at 84 k-points) on 16 vCPUs (Intel Xeon), summing to 91 s.", "Gaussian-process model of a hybrid's correction to the bands, 3 runs: 2 s each on 4 vCPUs (AMD EPYC), summing to 6 s.", "HSE06+SOC single point with band energies, 2 runs (12 atoms, 32 k-points, light settings): 59 s (bands at 14 k-points) and 89 s (bands at 18 k-points) on 16 vCPUs (Intel Xeon).", "BoltzTraP2, band interpolation and Boltzmann transport (12 atoms, 11 bands, 187 irreducible k-points): 8 s on 4 vCPUs (AMD EPYC).", "BoltzTraP2, band interpolation and search for valleys (12 atoms, 11 bands, 187 irreducible k-points): 3 s on 4 vCPUs (AMD EPYC).", "Together these used 65 vCPU-minutes."]}}